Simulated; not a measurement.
{"film": "Mo", "face": "Mo(111)", "precursor": "Mo(C6H6)2", "co_reactants": ["O2"], "abbreviations": {"C6H6": "benzene, C6H6"}, "about": "A calculated cycle of thermal atomic layer deposition (ALD), in growth on one face of the film itself, so it says nothing of nucleation on another material. Its values are calculated, and use a measurement only where they say so. The precursor and the process may never have been tried, and volatility wasn't calculated. * marks an adsorbed species, (g) a gas and (s) a solid. Formulas show which atoms are joined, and no multiple bonds.", "caveat": "In rev-vdW-DF2's tests of this slab with Cl, CO and an adatom, a finer k-mesh than the energies' moved an energy of adsorption by up to 0.03 eV (1.5%), a wider cell (where the site was the same) by 0.010 eV (0.6%), and more held layers by 0.06 eV (3.7%), where the percentages are of those energies' mean size.", "series": ["Thermal ALD on Mo(111) with O2, in which the metal's precursor changes", "Thermal ALD on Mo(111) from Mo(C6H6)2, in which the co-reactant changes", "Thermal ALD from Mo(C6H6)2 and O2, in which the film or its face changes"], "conditions": "Mo(C6H6)2 at 10 Pa for 2 s, then O2 at 100 Pa for 10 s, each followed by 5 s in vacuum.", "method": {"slab": "The slab was cut from the crystal at rev-vdW-DF2's lattice (a = 3.149 Å), and is 9.7 Å thick, with its lowest 50% of atoms held. In rev-vdW-DF2 its surface energy is 8% above that of the lowest face that was tried, (110).", "dft": "Plane-wave PAW DFT in our DFT code. Each adsorbed fragment and each step was calculated alone on a slab about 11 to 14 Å wide. Learned potentials proposed poses and paths, and rev-vdW-DF2 gave the structures and the adsorbates' harmonic vibrations. r²SCAN+rVV10, optB88-vdW and RPBE are single points on those. optB88-vdW is close kin to rev-vdW-DF2, so their agreement shows little. RPBE has no dispersion, and can leave a molecule unbound on those structures, which acts as a false barrier to its landing, so its kinetics means little for bulky precursors.", "network": "The steps were listed by rule: the loss of each ligand, the scissions of small fragments, chosen transfers of H and of ligands, and the ways to volatile products. A step outside that list may be faster. A metal complex or silane that any of our cycles doses is taken only in the pose in which it lands, even where a step makes it on the face. Some have a form that is lower by 0.2 to about 2 eV, so such a step can be far too slow. A larger ligand breaks down only by the one or two routes that a rough search with the learned potential PET-MAD found easiest, and takes H in one order. That choice matters: for one Ru precursor, adding other cycles' carbon fragments cut the growth 7 to 600 times, and the precursor's own deposition thousands of times.", "rates": "Harmonic transition-state theory, on the adsorbates' own modes less a saddle's lowest, with those under 50 cm⁻¹ raised to that, and ideal gases with their full entropy. There's no tunnelling, and equivalent paths count once. Diffusion and a molecule's landing in its adsorbed state are assumed to have no barrier. An atom joins or leaves a solid, with no barrier, as a bare adatom. On a flat face a lone one usually lies well above the solid, so the last ligand may leave more easily at a real step or island. A metal atom can also do so with one of the face's O, as at a kink, and in a further run with one halogen. Either can give etching, which may or may not be real. Where DFT's layers of a compound film's own elements, or of Al or Zn, gather into islands, atoms also pass straight between those and the solids, which can speed etching as well as growth, though a step's values are a lone adatom's. Other atoms first have to leave theirs.", "simulation": "Our own mean-field rate equations, with 15 sites a nm² and nothing fitted to measurements, ran from the clean face for up to 100 cycles. Residues can go on building up for thousands, so even a growth that isn't marked as still changing may later fall, or stop. By-products never return, one with a metal, Si or B but no C or H leaves no faster than its vapour pressure in that functional allows (where it isn't also a reactant, and the calculated solids and 100 Pa of O2 can make it up; RPBE's is often many powers of ten above the others', and can give false etching), and the face keeps its structure. In a cycle, residues stay on top and block the face, and a solid that their chemical potentials favour is only noted. The precursor was also run by itself, on the steps that all its cycles on this face share, and once more with its metal's carbides, nitrides, oxides and phosphides free to grow and one atomic layer of the film within reach. Any carbon of its own can also become graphite, with no barrier, in a third such run, and in no other. In those three its own O, and its N except on a nitride, are crowded as its other fragments are. No other solid has a surface of its own, so the model can miss the growth of an oxide that ends a real window. The cycles ended sooner only where they repeated exactly, or were very slow to integrate. Any others are marked as still changing if their deposit varied by over 5% plus 0.005 atoms a nm² in the last 30, unless they swing. A swing's mean can depend on the time steps. Bare foreign adatoms that are under 1e-20 a site name no solid, unless the face also holds islands of them, or bare carbon chains.", "crowding": "A fragment's binding weakens as in DFT's layers of it, or of one with the same two or more atoms other than H, and steeply beyond the densest, which a small cell can make too sharp for a large ligand. Any other, and NH3, is raised by the layer's spreading pressure times its van der Waals footprint, and if it's volatile by at most its binding. Any attraction in DFT's layers is left out, unless single atoms gather into islands. A gas with a calculated vapour pressure counts as volatile above 1e-4 Pa, a sharp switch that can itself start or stop the growth. Only this cycle's own layers lend their curves, so another cycle on this face may crowd the same fragment differently. A molecule that may lie on top of the layer takes almost no room, so one that evaporates slowly can pile up past a layer. A metal complex's saddle is raised as its reactants are, and any other by the mean of its two sides. There are no hydrogen bonds between unlike species, so NH3 and H2O are hindered too much. In 5678 of our rev-vdW-DF2 calculations of a fragment or a saddle in a layer of another, made after this rule was chosen, the mean rise was 0.52 eV, and 0.80 eV by this rule, whose mean error was 0.50 eV (77% of the rises' mean size). 40% of those layers were of O, CO, Cl or F, and 75% on pure metals. A full layer can jam, since a step's products need their whole size in it, which can give a false lack of growth. Growth can be very sensitive to those sizes: making one residue 7% smaller cut one cycle's a hundredfold, and giving fragments that differ only in H their own sizes, in place of one, moved some onsets by over 200 K, in several functionals alike. The model also assumes that H crowds only H, that bare metal atoms crowd only each other, that a co-reactant's own O, N, halogen, Si, B, Al or Zn species crowd only each other (but for O beside a halide or oxide precursor), and that all the rest crowd each other. In DFT's layers those groups do crowd each other. The assumption stands in for a real layer's defects and for reactions on top of it, so the groups' amounts can add up to more than a real face holds. One further run has a single group. Where a layer was calculated in two cells, and its lone fragment binds more strongly in the wider one than in the narrower, that gain is left out, as is any smaller repulsion. Here an adsorbed metal atom with two or more O and nothing else is crowded as those O are, since by its footprint it would take the place of a layer of O. DFT's few cells of such oxides among O crowd them less than that, so their escape may be underestimated."}, "checks_against_measurements": ["This model missed our pass mark against published processes (70% of each outcome right, and temperatures within 50 K, better than guessing their median and 75% in order). So did an earlier version, whose cases guided its changes. It ran at its own doses, on flat faces, and is fitted to no case, but wasn't built blind to any. Growth counted, self-limited or not, at any temperature that the paper tried, unless one foreign solid stayed favoured. The figures are rev-vdW-DF2's. Its new cases are too few for a pass. Of 6 processes that grew the metal, it grew it in 3, but all of those are just old cases with one more dose. In 6 that grew an oxide or a nitride, it grew no metal, but nothing else either. For 7 precursors, its temperatures of decomposition were a mean 219 K from the published ones (42% of the absolute temperature; +162 K with its sign), or 120 K (23%; +40 K) if their carbon can become graphite, against 85 K for guessing their median. Many of the published ones are only upper bounds, and one is disputed. On the old cases, which are no test of the changes, it grew the metal in 19 of the 24 that did (RPBE in 4, and rev-vdW-DF2 in 2 if every adsorbate crowds every other), and wrongly in 3 of the 11 that didn't. It was off by 78 K (16%; +58 K) in 18 lowest reported temperatures of growth, against 47 K for guessing, and by 267 K (50%; +255 K) in 8 of decomposition, or 126 K (24%; +37 K) with graphite, against 86 K. Temperatures outside 50 to 650 °C count as those ends, and without graphite 9 of the 15 precursors didn't decompose below 650 °C. Most of the processes that grew the metal burn the ligands of Ru, Rh or Ir, and none confirms the model's growth from a chloride, or of a silicide or an aluminide.", "The model also missed our pass mark on published processes for Co, Cu, Ni, Pt, W and four nitrides, with no silicide or aluminide among them. They were listed beforehand, but the model was then changed after runs on closely related cycles, and a few weren't calculated. In rev-vdW-DF2 it grew the metal in 13 of 15 that did (7 if every adsorbate crowds every other, and 4 in RPBE), though two of those were only a Cu precursor's own decomposition. The count stayed at 13 until more of nitrogen's steps were added, which made it 14, but that came after these results had been seen, so the gain is no test. It grew the metal in just 2 of 12 more that had been set aside as poorer tests. It grew a conducting nitride in 2 of 10 that did, and only from 450 °C. Of 28 that gave an oxide, another nitride or nothing, it wrongly grew the conductor in 11 (4 with that crowding), and nothing in 14. With O₂ or O₃ as the only co-reactant, all 12 processes of Co, Cu, Ni and W really gave oxides, but it gave the metal in 7. It was off by a mean 122 K (23% of the absolute temperature; +89 K with its sign) in 11 lowest reported temperatures of growth, most of all on the nitrides, against 79 K for guessing their median. In 11 temperatures of decomposition, many only bounds and none on Cu or Ni, it was off by 264 K (51%; +264 K), or 135 K (26%; +84 K) with graphite, against 66 K. Those figures count as 650 °C the 2 that didn't grow below that, and the 7 that didn't decompose (1 with graphite).", "Against the tabulated enthalpies of 26 whole reactions of 12 precursors (halides, carbonyls and RuO₄), for each molecule of precursor, the mean absolute error was 1.57 eV (47% of the mean size) in rev-vdW-DF2, 1.59 (47%) in r²SCAN+rVV10, 1.94 (57%) in optB88-vdW and 1.76 (52%) in RPBE. Every one was too far uphill in every method, so the methods' spread doesn't show this error. VASP repeated three of them in all but RPBE, and was a further 0.05 to 0.36 eV uphill (2% to 13% of the error). In rev-vdW-DF2, 93 differences between them of over 0.3 eV (5.1 on average) were 15% off, and 95% had the right sign. So rev-vdW-DF2 missed our pass mark (0.5 eV and 15%). For 3 that burn two precursors' ligands, the mean absolute error was 5.53 eV (8.9% of the mean size) in rev-vdW-DF2, 4.46 (7.1%) in r²SCAN+rVV10, 5.67 (9.1%) in optB88-vdW and 4.88 (7.8%) in RPBE. So rev-vdW-DF2 missed our pass mark (the same).", "Against 15 barriers of small molecules on Ru, Rh, Ir and NiAl, derived from measurements (three are those of functionals that match molecular beams, one of them RPBE), the mean absolute error was 0.41 eV (46% of the mean size) in rev-vdW-DF2, 0.50 (55%) in r²SCAN+rVV10, 0.35 (39%) in optB88-vdW and 0.16 (18%) in RPBE. On average rev-vdW-DF2 put the 7 from the gas 0.56 eV (77%) too low, the 5 splittings on the surface 0.29 eV (31%) too low and the 3 recombinations 0.28 eV (22%) too high. In rev-vdW-DF2, 29 differences between them of over 0.2 eV (0.87 on average) were 58% off, and 86% had the right sign. So rev-vdW-DF2 missed our pass mark (0.2 eV and 25%, with differences under 50% off and 85% right in sign). RPBE met it. Trends between faces are barely tested. No measured case had a halogen, a precursor or a large ligand, or was on Mo or a silicide.", "Against 9 binding energies of H, O and small molecules on Ru, Rh and Ir, derived from measurements, the mean absolute error was 0.33 eV (29% of the mean size) in rev-vdW-DF2, 0.49 (43%) in r²SCAN+rVV10, 0.33 (29%) in optB88-vdW and 0.29 (25%) in RPBE. In rev-vdW-DF2, all of them were too strong. RPBE's error is mostly that of NH₃ and two alkanes, which it binds too weakly or not at all. In rev-vdW-DF2, 7 differences between them of over 0.2 eV (0.61 on average) were 25% off, and 100% had the right sign. So rev-vdW-DF2 missed our pass mark (0.2 eV and 25%, with differences under 50% off and 85% right in sign). Trends between faces are barely tested. No measured case had a halogen, a precursor or a large ligand, or was on Mo or a compound."], "this_network": {"fragments": 67, "steps": {"with a saddle": 118, "with no saddle on their lowest proposed path": 2, "with an estimated top": 2, "dropped, since a fragment of theirs falls apart by itself": 1}, "layers": 11}, "how_steps_are_given": "Each functional's list is the reaction energy and the barrier (electronic, in eV), and log10 of the rate constant per second at 200, 300 and 400 °C. All are for the bare face, and count from reactants that lie apart, so crowding changes them. A rate is the constant times each reactant's coverage, and a landing's is for one site at its dose's pressure. The bonds and the prefactor are rev-vdW-DF2's, and the prefactor goes with the electronic barrier at 300 °C. The lists of fastest steps rank only scissions, chosen transfers and desorption, and not additions or most other reverse steps, which may be faster.", "cycle": {"simulation": "rev-vdW-DF2's at 350 °C", "outcome": "self-limited growth", "its last cycle's balance for each Mo atom, to two figures, without traces but with side reactions, which an endless supply of gas can make huge": "Mo(C6H6)2(g) + 11 O2(g) → Mo(s) + 11 CO2(g) + CO(g) + 5.9 H2(g)", "route": "One closed route along that cycle's net flows, for one unit of Mo. Others run beside it, so its net reaction needn't be the balance.", "net": {"reaction": "Mo(C6H6)2(g) + 12 O2(g) → Mo(s) + 12 CO2(g) + 6 H2(g)", "electronic energy, and free energy at 200, 300 and 400 °C with each gas at 1 bar, in eV": {"rev-vdW-DF2": [-48.6, -51.97, -52.54, -53.12], "r²SCAN+rVV10": [-47.72, -51.09, -51.65, -52.24], "optB88-vdW": [-48.91, -52.28, -52.84, -53.43], "RPBE": [-48.26, -51.63, -52.19, -52.78]}, "agreement": "The functionals agree on the sign at 300 °C, where they differ by up to 1.19 eV, or 2% of its mean size.", "by_other_methods": {"about": "Enthalpy at 298 K, partly from measurement. The gases and the solid's free atoms are in each method, in Gaussians, with rev-vdW-DF2's vibrations. The atoms condense by their elements' measured enthalpies of sublimation (CRC Handbook, 2000), and a compound forms from its elements in rev-vdW-DF2. It has no spin–orbit coupling, whose lowering of a heavy atom would put deposition further downhill. No rate or simulation uses it. Against the tabulated enthalpies of 12 reductions of gaseous halides and oxides by H₂, the mean absolute error was 0.46 eV (20% of the mean size) in ωB97M-V, 0.55 (23%) in ωB97M(2) and 0.35 (15%) in CCSD(T). So ωB97M-V missed our pass mark (0.5 eV and 15%). On the 26 reactions by which the slabs' methods were checked, the mean absolute error was 0.72 eV (21% of the mean size) in ωB97M-V, 0.85 (25%) in ωB97M(2) and 0.32 (9.4%) in CCSD(T). On the 3 that burn ligands, the mean absolute error was 1.68 eV (2.7% of the mean size) in ωB97M-V, 1.68 (2.7%) in ωB97M(2) and 0.32 (2.1%) in CCSD(T) (on the 1 that gave a value). No scored case had Rh or Ir.", "enthalpy_at_25_°C_eV": {"CCSD(T)": -51.95, "ωB97M-V": -51.44, "ωB97M(2)": -51.08}}}, "doses": [{"dose": "Mo(C6H6)2", "sum": "Mo(C6H6)2(g) → Mo(s) + 6 H2(g) + 6 C2*", "steps": [{"step": "Mo(C6H6)2(g) → Mo(C6H6)2*", "rev-vdW-DF2": [-1.42, 0.0, 3.7, 3.7, 3.6], "r²SCAN+rVV10": [-1.73, 0.0, 3.7, 3.7, 3.6], "optB88-vdW": [-1.37, 0.0, 3.7, 3.7, 3.6], "RPBE": [0.3, 0.3, -2.8, -2.2, -1.8]}, {"step": "Mo(C6H6)2* → Mo(cyclo[CCHCHCHCHCH])(C6H6)* + H*", "rev-vdW-DF2": [-3.91, 0.54, 8.9, 9.8, 10.3], "r²SCAN+rVV10": [-4.18, 0.61, 8.2, 9.1, 9.8], "optB88-vdW": [-3.75, 0.56, 8.7, 9.6, 10.2], "RPBE": [-2.92, 0.63, 8.0, 9.0, 9.7], "bonds_at_the_saddle": "C–H 1.66 Å", "log10_prefactor": 14.5}, {"step": "Mo(cyclo[CCHCHCHCHCH])(C6H6)* → Mo(C6H6)* + cyclo[CCHCHCHCHCH]*", "rev-vdW-DF2": [-0.22, 0.19, 11.1, 11.4, 11.5], "r²SCAN+rVV10": [-0.32, 0.11, 11.9, 12.0, 12.1], "optB88-vdW": [-0.17, 0.35, 9.5, 10.0, 10.4], "RPBE": [-0.56, 0.38, 9.1, 9.7, 10.1], "bonds_at_the_saddle": "Mo–C 3.35 Å", "log10_prefactor": 13.0}, {"step": "Mo(C6H6)* → Mo(cyclo[CCHCHCHCHCH])* + H*", "rev-vdW-DF2": [-0.16, 0.82, 5.8, 6.9, 7.8], "r²SCAN+rVV10": [-0.26, 0.86, 5.3, 6.6, 7.5], "optB88-vdW": [-0.06, 0.94, 4.6, 5.9, 6.9], "RPBE": [0.25, 1.28, 0.9, 2.9, 4.3], "bonds_at_the_saddle": "C–H 1.74 Å", "log10_prefactor": 14.1}, {"step": "Mo(cyclo[CCHCHCHCHCH])* → Mo* + cyclo[CCHCHCHCHCH]*", "note": "Its lowest proposed path had no saddle. Any further barrier is the height of a pose on that path over the lowest one.", "rev-vdW-DF2": [0.67, 3.1, 5.1, 6.6], "r²SCAN+rVV10": [0.7, 1.19, 2.4, 4.5, 6.1], "optB88-vdW": [0.7, 1.16, 2.6, 4.8, 6.3], "RPBE": [0.77, 1.26, 1.6, 3.9, 5.5], "log10_prefactor": 15.0}, {"step": "cyclo[CCHCHCHCHCH]* → CHCHCHCHCCH*", "times": "2", "rev-vdW-DF2": [-0.45, 0.55, 7.7, 8.7, 9.4], "r²SCAN+rVV10": [-0.5, 0.58, 7.4, 8.4, 9.2], "optB88-vdW": [-0.41, 0.58, 7.4, 8.4, 9.2], "RPBE": [-0.4, 0.6, 7.3, 8.3, 9.1], "bonds_at_the_saddle": "C–C 2.07 Å", "log10_prefactor": 13.6}, {"step": "CHCHCHCHCCH* → CHCCHCHCCH* + H*", "times": "2", "rev-vdW-DF2": [-1.06, 0.15, 13.0, 13.0, 13.0], "r²SCAN+rVV10": [-1.14, 0.17, 12.8, 12.8, 12.8], "optB88-vdW": [-0.9, 0.35, 10.9, 11.2, 11.5], "RPBE": [-0.81, 0.44, 9.9, 10.4, 10.8], "bonds_at_the_saddle": "C–H 1.43 Å", "log10_prefactor": 14.3}, {"step": "CHCCHCHCCH* → CHCCHCHCC* + H*", "times": "2", "rev-vdW-DF2": [-0.26, 0.56, 8.4, 9.2, 9.9], "r²SCAN+rVV10": [-0.31, 0.57, 8.2, 9.1, 9.8], "optB88-vdW": [-0.26, 0.59, 8.0, 8.9, 9.6], "RPBE": [-0.29, 0.56, 8.3, 9.2, 9.8], "bonds_at_the_saddle": "C–H 1.54 Å", "log10_prefactor": 14.1}, {"step": "CHCCHCHCC* → CCCHCHCC* + H*", "times": "2", "rev-vdW-DF2": [-0.22, 0.54, 8.5, 9.3, 10.0], "r²SCAN+rVV10": [-0.27, 0.54, 8.5, 9.4, 10.0], "optB88-vdW": [-0.22, 0.58, 8.1, 9.0, 9.7], "RPBE": [-0.25, 0.55, 8.4, 9.3, 9.9], "bonds_at_the_saddle": "C–H 1.52 Å", "log10_prefactor": 14.1}, {"step": "CCCHCHCC* → CHCHCC* + C2*", "times": "2", "rev-vdW-DF2": [-0.01, 1.27, 0.2, 2.4, 4.1], "r²SCAN+rVV10": [-0.14, 1.25, 0.3, 2.6, 4.2], "optB88-vdW": [0.0, 1.31, -0.3, 2.0, 3.7], "RPBE": [-0.04, 1.34, -0.6, 1.8, 3.5], "bonds_at_the_saddle": "C–C 1.68 Å", "log10_prefactor": 13.6}, {"step": "CHCHCC* → C2H2* + C2*", "times": "2", "rev-vdW-DF2": [-0.66, 0.55, 7.6, 8.5, 9.2], "r²SCAN+rVV10": [-0.75, 0.56, 7.5, 8.5, 9.2], "optB88-vdW": [-0.54, 0.57, 7.4, 8.4, 9.1], "RPBE": [-0.45, 0.58, 7.3, 8.3, 9.0], "bonds_at_the_saddle": "C–C 1.86 Å", "log10_prefactor": 13.4}, {"step": "C2H2* → CHC* + H*", "times": "2", "rev-vdW-DF2": [-0.32, 0.51, 8.8, 9.6, 10.2], "r²SCAN+rVV10": [-0.39, 0.51, 8.8, 9.6, 10.1], "optB88-vdW": [-0.33, 0.54, 8.4, 9.3, 9.9], "RPBE": [-0.34, 0.52, 8.7, 9.5, 10.1], "bonds_at_the_saddle": "C–H 1.56 Å", "log10_prefactor": 14.1}, {"step": "CHC* → C2* + H*", "times": "2", "rev-vdW-DF2": [-0.3, 0.45, 9.4, 10.1, 10.6], "r²SCAN+rVV10": [-0.37, 0.44, 9.4, 10.1, 10.6], "optB88-vdW": [-0.32, 0.48, 9.1, 9.8, 10.3], "RPBE": [-0.32, 0.45, 9.3, 10.0, 10.5], "bonds_at_the_saddle": "C–H 1.50 Å", "log10_prefactor": 14.0}, {"step": "2 H* → H2*", "times": "6", "rev-vdW-DF2": [0.9, 1.0, 2.9, 4.7, 6.0], "r²SCAN+rVV10": [1.05, 1.12, 1.6, 3.7, 5.1], "optB88-vdW": [0.91, 1.03, 2.6, 4.5, 5.8], "RPBE": [0.9, 1.0, 2.9, 4.7, 6.0], "bonds_at_the_saddle": "H–H 1.21 Å", "log10_prefactor": 13.5}, {"step": "H2* → H2(g)", "times": "6", "rev-vdW-DF2": [0.22, 0.22, 12.4, 12.7, 12.9], "r²SCAN+rVV10": [0.3, 0.3, 11.6, 12.0, 12.3], "optB88-vdW": [0.19, 0.19, 12.8, 13.0, 13.1], "RPBE": [0.03, 0.03, 13.0, 13.1, 13.1], "log10_prefactor": 14.7}, {"step": "Mo* → Mo(s)", "reaction_energy_eV": {"rev-vdW-DF2": -0.21, "r²SCAN+rVV10": -0.24, "optB88-vdW": -0.19, "RPBE": -0.17}}]}, {"dose": "O2", "sum": "12 O2(g) + 6 C2* → 12 CO2(g)", "steps": [{"step": "O2(g) → 2 O*", "times": "12", "note": "No minimum was found for O2*, whose pieces stand for it.", "rev-vdW-DF2": [-7.51, 0.0, 5.2, 5.1, 5.1], "r²SCAN+rVV10": [-7.72, 0.0, 5.2, 5.1, 5.1], "optB88-vdW": [-7.55, 0.0, 5.2, 5.1, 5.1], "RPBE": [-6.36, 0.0, 5.2, 5.1, 5.1]}, {"step": "C2* + O* → CCO*", "times": "6", "rev-vdW-DF2": [1.1, 1.76, -5.7, -2.5, -0.2], "r²SCAN+rVV10": [1.18, 1.82, -6.4, -3.0, -0.7], "optB88-vdW": [1.12, 1.76, -5.7, -2.5, -0.2], "RPBE": [0.87, 1.62, -4.3, -1.2, 0.9], "bonds_at_the_saddle": "C–O 1.70 Å", "log10_prefactor": 13.0}, {"step": "CCO* → CO* + C*", "times": "6", "rev-vdW-DF2": [0.58, 0.72, 5.8, 7.1, 8.0], "r²SCAN+rVV10": [0.63, 0.75, 5.5, 6.9, 7.8], "optB88-vdW": [0.54, 0.69, 6.2, 7.4, 8.3], "RPBE": [0.52, 0.65, 6.6, 7.7, 8.6], "bonds_at_the_saddle": "C–C 2.15 Å", "log10_prefactor": 13.5}, {"step": "C* + O* → CO*", "times": "6", "rev-vdW-DF2": [0.9, 1.55, -2.9, -0.1, 1.9], "r²SCAN+rVV10": [0.99, 1.65, -4.0, -1.0, 1.2], "optB88-vdW": [0.9, 1.55, -3.0, -0.1, 1.9], "RPBE": [0.62, 1.44, -1.8, 0.8, 2.7], "bonds_at_the_saddle": "C–O 1.76 Å", "log10_prefactor": 13.5}, {"step": "CO* + O* → CO2*", "times": "12", "rev-vdW-DF2": [0.59, 1.16, 0.4, 2.6, 4.1], "r²SCAN+rVV10": [0.58, 1.12, 0.9, 2.9, 4.4], "optB88-vdW": [0.52, 1.18, 0.2, 2.4, 4.0], "RPBE": [0.25, 1.17, 0.3, 2.5, 4.0], "bonds_at_the_saddle": "O–C 1.57 Å", "log10_prefactor": 12.8}, {"step": "CO2* → CO2(g)", "times": "12", "rev-vdW-DF2": [2.0, 2.0, -4.9, -1.3, 1.3], "r²SCAN+rVV10": [2.23, 2.23, -7.4, -3.3, -0.4], "optB88-vdW": [2.03, 2.03, -5.2, -1.5, 1.1], "RPBE": [1.29, 1.29, 2.6, 5.0, 6.6], "log10_prefactor": 16.4}]}]}, "competing_reactions": {"fastest_steps_of_each_reactant_and_ligand": {"Mo(C6H6)2*": [{"step": "Mo(C6H6)2* → Mo(cyclo[CCHCHCHCHCH])(C6H6)* + H*", "values": "as above"}, {"step": "Mo(C6H6)2* + O* → Mo(cyclo[CCHCHCHCHCH])(C6H6)* + OH*", "rev-vdW-DF2": [-3.29, 0.87, 4.8, 6.2, 7.2], "r²SCAN+rVV10": [-3.54, 0.88, 4.7, 6.1, 7.1], "optB88-vdW": [-3.15, 0.91, 4.3, 5.8, 6.8], "RPBE": [-2.52, 0.86, 4.8, 6.2, 7.2], "bonds_at_the_saddle": "C–H 1.42 Å, H–O 1.22 Å", "log10_prefactor": 13.8}, {"step": "Mo(C6H6)2* + O* → Mo(C6H6)* + cyclo[CH(O)CHCHCHCHCH]*", "note": "Its top isn't a converged saddle, but is held where a learned potential's was.", "rev-vdW-DF2": [-3.04, 0.81, 3.8, 5.3, 6.3], "r²SCAN+rVV10": [-3.33, 0.85, 3.4, 5.0, 6.0], "optB88-vdW": [-2.92, 0.78, 4.1, 5.6, 6.6], "RPBE": [-2.57, 0.72, 4.7, 6.0, 7.0], "log10_prefactor": 12.4}, {"step": "Mo(C6H6)2* → Mo(C6H6)2(g)", "rev-vdW-DF2": [1.42, 1.42, 1.2, 3.9, 5.7], "r²SCAN+rVV10": [1.73, 1.73, -2.1, 1.1, 3.3], "optB88-vdW": [1.37, 1.37, 1.7, 4.3, 6.0], "RPBE": [-0.3, 0.0, 13.0, 13.1, 13.1], "log10_prefactor": 16.3}], "C6H6*": [{"step": "C6H6* → cyclo[CCHCHCHCHCH]* + H*", "rev-vdW-DF2": [0.07, 1.04, 3.4, 5.2, 6.5], "r²SCAN+rVV10": [-0.01, 1.14, 2.3, 4.3, 5.7], "optB88-vdW": [0.16, 0.98, 4.1, 5.7, 6.9], "RPBE": [0.18, 1.01, 3.7, 5.5, 6.7], "bonds_at_the_saddle": "C–H 1.78 Å", "log10_prefactor": 14.3}, {"step": "C6H6* + O* → cyclo[CCHCHCHCHCH]* + OH*", "rev-vdW-DF2": [0.69, 1.23, 0.8, 2.9, 4.4], "r²SCAN+rVV10": [0.63, 1.29, 0.2, 2.3, 3.9], "optB88-vdW": [0.76, 1.25, 0.5, 2.7, 4.1], "RPBE": [0.58, 1.18, 1.4, 3.3, 4.7], "bonds_at_the_saddle": "C–H 1.44 Å, H–O 1.22 Å", "log10_prefactor": 13.7}, {"step": "C6H6* → C6H6(g)", "rev-vdW-DF2": [1.95, 1.95, -4.7, -1.0, 1.5], "r²SCAN+rVV10": [2.27, 2.27, -8.1, -3.8, -0.8], "optB88-vdW": [1.79, 1.79, -3.0, 0.4, 2.8], "RPBE": [0.43, 0.43, 11.5, 12.4, 13.0], "log10_prefactor": 16.2}]}, "the_precursor_alone": {"about": "One dose and purge of the precursor on the clean face at 400 °C, in rev-vdW-DF2's simulation.", "gases_given_off_less_taken_up_per_nm2": {"H2(g)": 6.0, "Mo(C6H6)2(g)": -1.0}, "left_on_each_nm2": {"C2*": 5.8, "Mo*": 0.97, "CCCHCHCC*": 0.084}, "one_of_its_routes": "Mo(C6H6)2(g) → Mo(s) + 6 H2(g) + 6 C2*", "steps": [{"step": "Mo(C6H6)2(g) → Mo(C6H6)2*", "values": "as above"}, {"step": "Mo(C6H6)2* → Mo(cyclo[CCHCHCHCHCH])(C6H6)* + H*", "values": "as above"}, {"step": "Mo(cyclo[CCHCHCHCHCH])(C6H6)* → Mo(C6H6)* + cyclo[CCHCHCHCHCH]*", "values": "as above"}, {"step": "Mo(C6H6)* → Mo(cyclo[CCHCHCHCHCH])* + H*", "values": "as above"}, {"step": "Mo(cyclo[CCHCHCHCHCH])* → Mo* + cyclo[CCHCHCHCHCH]*", "values": "as above"}, {"step": "cyclo[CCHCHCHCHCH]* → CHCHCHCHCCH*", "times": "2", "values": "as above"}, {"step": "CHCHCHCHCCH* → CHCCHCHCCH* + H*", "times": "2", "values": "as above"}, {"step": "CHCCHCHCCH* → CHCCHCHCC* + H*", "times": "2", "values": "as above"}, {"step": "CHCCHCHCC* → CCCHCHCC* + H*", "times": "2", "values": "as above"}, {"step": "CCCHCHCC* → CHCHCC* + C2*", "times": "2", "values": "as above"}, {"step": "CHCHCC* → C2H2* + C2*", "times": "2", "values": "as above"}, {"step": "C2H2* → CHC* + H*", "times": "2", "values": "as above"}, {"step": "CHC* → C2* + H*", "times": "2", "values": "as above"}, {"step": "2 H* → H2*", "times": "6", "values": "as above"}, {"step": "H2* → H2(g)", "times": "6", "values": "as above"}, {"step": "Mo* → Mo(s)", "values": "as above"}]}, "by_thermodynamics": {"about": "Each reactant's most favourable overall reaction by itself or with the film, whatever its rate, among the calculated solids and this network's gases, by rev-vdW-DF2's free energy at 300 °C.", "Mo(C6H6)2": {"reaction": "23 Mo(s) + Mo(C6H6)2(g) → 12 Mo2C(s) + 6 H2(g)", "electronic energy, and free energy at 200, 300 and 400 °C with each gas at 1 bar, in eV": {"rev-vdW-DF2": [-8.55, -12.9, -13.48, -14.09], "r²SCAN+rVV10": [-7.4, -11.75, -12.33, -12.94], "optB88-vdW": [-7.96, -12.31, -12.89, -13.5], "RPBE": [-5.19, -9.54, -10.11, -10.73]}, "agreement": "The functionals agree on the sign at 300 °C, where they differ by up to 3.37 eV, or 28% of its mean size."}, "O2": {"reaction": "Mo(s) + O2(g) → MoO2(s)", "electronic energy, and free energy at 200, 300 and 400 °C with each gas at 1 bar, in eV": {"rev-vdW-DF2": [-6.27, -5.32, -5.13, -4.94], "r²SCAN+rVV10": [-6.48, -5.53, -5.34, -5.15], "optB88-vdW": [-6.56, -5.61, -5.42, -5.23], "RPBE": [-5.19, -4.23, -4.04, -3.86]}, "agreement": "The functionals agree on the sign at 300 °C, where they differ by up to 1.38 eV, or 28% of its mean size."}}, "decomposition_in_the_gas": {"method": "Single points in Gaussian bases in our DFT code, on PBE0-D3(BJ) structures, for the single steps that a search with the learned potential OrbMol-v2 found likeliest. Saddles have transition-state theory's rates, and bonds that break without one a ceiling, from rejoining at every collision. The rates are for 10 Pa of the vapour in 100 Pa of N2, and are forward ones alone, so less is lost where the products rejoin. Surfaces, chains and routes of several steps aren't counted, and can be far faster. Against 5 measured rates of silanes' and aluminium alkyls' eliminations at high pressure, the rates were off by a mean factor of 18.1 in ωB97M-V, 19.8 in PBE0-D3(BJ) and 86.0 in r²SCAN-D4. As free-energy barriers, in ωB97M-V, 8 differences between them of over 0.2 eV (0.68 on average) were 29% off, and 100% had the right sign. So ωB97M-V missed our pass mark (tenfold, with differences under 50% off and 85% right in sign). No transition metal's rate was checked, nor the slowing at low pressure. These rates aren't in the simulation.", "Mo(C6H6)2": {"fastest_at_400_°C": "Mo(C6H6)2 → Mo(C6H6) + C6H6", "doubts": ["Some of these results are doubtful; see the notes after them."], "log10 of a ceiling on the calculated channels' forward rate per second at 200, 300 and 400 °C": {"ωB97M-V": [-17.1, -10.8, -6.5], "PBE0-D3(BJ)": [-18.5, -12.0, -7.5], "r²SCAN-D4": [-19.0, -12.4, -7.8], "ωB97M(2)": [-22.4, -15.2, -10.2], "CCSD(T)": [-21.3, -14.3, -9.4]}, "notes_on_the_results": {"doubts": ["ωB97M-V's energy of Mo(C6H6)2 → Mo(C6H6) + C6H6 is 38 kJ/mol below CCSD(T)'s 370 (both electronic), so the main value is unsure."]}}, "O2": {"fastest_at_400_°C": "O2 → 2 O", "log10 of a ceiling on the calculated channels' forward rate per second at 200, 300 and 400 °C": {"ωB97M-V": [-48.3, -38.7, -32.0], "PBE0-D3(BJ)": [-49.1, -39.4, -32.5], "r²SCAN-D4": [-51.4, -41.2, -34.1], "ωB97M(2)": [-47.9, -38.4, -31.7], "CCSD(T)": [-45.8, -36.6, -30.2]}}}}, "simulated_growth": {"about": "Simulated every 25 °C. Growth is the metal's atoms a nm² in the last cycle, and counts from 0.15. It's unlimited, as in chemical vapour deposition, if it's over 30 or if a dose of the precursor by itself still deposits over a quarter as much after 200 to 1,900 s of it, on the shared steps, which lack any traps or routes that this cycle's add. That deposit may then still be changing, by tenfold or more. What one reactant deposits otherwise is named at about that share, and etching is a net loss of the metal. Such rates assume an endless supply of gas. Self-limited growth needn't be saturated, since the cycle may clear the residues that stop a reactant by itself. A window is where growth is self-limited, the metal's share of the deposit is within 9 at.% of the film's, the precursor doesn't go on depositing with its residues, and no foreign solid is named. One is named only if it's favoured at the end of every dose (in unlimited growth, of the precursor's), among the elements and the incomplete set of compounds, nearly all binary, that were calculated. The face also has to hold over one atom a nm² of each of its foreign elements, even if only in whole ligands, so a solid may be favoured within a window too. Of several, the one that gains most for each of its atoms is named, though another may be more stable. All four functionals put every checked deposition from a halide, a carbonyl or RuO4 too far uphill, by about half of its enthalpy's mean size, so a lack of growth, or etching, may be false even where they agree.", "doubt": "With O2 or O3 alone, all 12 checked published processes of Co, Cu, Ni and W gave oxides, which can't grow in these cycles, so the growth of metallic Mo is probably false. The precursor's carbon has no sink in the model's main runs, so any that stays shuts the face, and limits the growth by assumption. A lack of deposition by the precursor alone, or a window's upper end, is therefore no sign that it's stable. In the other limit, if its carbon can also become graphite with no barrier, which may be too easy, the precursor alone first goes on depositing at 250 °C in rev-vdW-DF2. Only bare C atoms and chains become graphite, so any other fragments can jam the face, and delay that by over 100 K. MoO3 leaves as fast as its vapour pressure in the model allows at 625 to 650 °C in rev-vdW-DF2; 350 °C in RPBE. That rate is an upper bound, and the pressure can be several powers of ten off, so any etching, onset or end of growth there is unsure. Up to 400 °C the film is etched as MoO3 in only some functionals (350 °C in RPBE), so that may be their error. At 350 °C that gas's vapour pressure is about 1e-16 Pa in rev-vdW-DF2, 1e-20 Pa in r²SCAN+rVV10, 1e-17 Pa in optB88-vdW and 1e-5 Pa in RPBE. Near or below the simulated amounts of O*, DFT's layers rebuild the face or react, so their saturation is unsure, and a real face may go on reacting. Whether rev-vdW-DF2 has a window rests on which adsorbates are assumed to crowd each other.", "rev-vdW-DF2": {"outcomes": {"50 to 225 °C": "no growth of Mo, with solid MoO2 favoured", "250 to 275 °C": "self-limited growth, with solid MoO2 favoured", "300 to 650 °C": "self-limited growth"}, "°C": [100, 150, 200, 250, 300, 350, 400], "Mo in a cycle": [0, 0, 0, 1.5, 1.6, 1.6, 1.7], "Mo from the precursor alone, with no sink for its carbon": [0, 0, 0, 0, 0, 0, 0], "Mo from the precursor alone, if its residues can form solids, and its carbon graphite, with no barrier": [0, 0, 0.11, 0.17, 0.28, 0.41, 0.6], "C left in broken ligands by its first dose": [16, 17, 15, 14, 13, 12, 12], "at_225_°C_where_the_cycles_give_no_growth": {"left_on_each_nm2": {"O*": 24, "MoO(C6H6)*": 2.4, "Mo*": 0.28}}}, "r²SCAN+rVV10": {"outcomes": {"50 to 275 °C": "no growth of Mo, with solid MoO2 favoured", "300 to 325 °C": "self-limited growth, with solid MoO2 favoured", "350 to 650 °C": "self-limited growth"}, "°C": [100, 150, 200, 250, 300, 350, 400], "Mo in a cycle": [0, 0, 0, 0, 1.5, 1.6, 1.6], "Mo from the precursor alone, with no sink for its carbon": [0, 0, 0, 0, 0, 0, 0], "Mo from the precursor alone, if its residues can form solids, and its carbon graphite, with no barrier": [0.01, 0, 0.057, 0.096, 0.16, 0.23, 0.35], "C left in broken ligands by its first dose": [16, 14, 13, 13, 13, 12, 12], "at_275_°C_where_the_cycles_give_no_growth": {"left_on_each_nm2": {"O*": 18, "MoO(C6H6)*": 2.4, "MoO3*": 1.3, "MoO2*": 0.81}}}, "optB88-vdW": {"outcomes": {"50 to 250 °C": "no growth of Mo, with solid MoO2 favoured", "275 to 325 °C": "self-limited growth, with solid MoO2 favoured", "350 to 650 °C": "self-limited growth"}, "°C": [100, 150, 200, 250, 300, 350, 400], "Mo in a cycle": [0, 0, 0, 0, 1.6, 1.7, 1.8], "Mo from the precursor alone, with no sink for its carbon": [0, 0, 0, 0, 0, 0, 0], "Mo from the precursor alone, if its residues can form solids, and its carbon graphite, with no barrier": [0, 0, 0, 1.0, 1.2, 1.4, 1.6], "C left in broken ligands by its first dose": [14, 14, 14, 14, 14, 13, 13], "at_250_°C_where_the_cycles_give_no_growth": {"left_on_each_nm2": {"O*": 15, "MoO3*": 3.0, "MoO(C6H6)*": 2.4, "Mo*": 0.47}}}, "RPBE": {"outcomes": {"50 to 325 °C": "no growth of Mo, with solid Mo4O11 favoured", "350 °C": "etching, with solid Mo4O11 favoured", "375 to 500 °C": "no growth of Mo, with solid Mo4O11 favoured", "525 to 650 °C": "etching"}, "°C": [100, 150, 200, 250, 300, 350, 400], "Mo in a cycle": [0, 0, 0, 0, 0, -3.3, 0], "Mo from the precursor alone, with no sink for its carbon": [0, 0, 0, 0, 0, 0, 0], "Mo from the precursor alone, if its residues can form solids, and its carbon graphite, with no barrier": [0, 0, 0, 0, 0, 0, 0], "C left in broken ligands by its first dose": [0, 0, 0, 0, 0, 0, 0], "at_400_°C_where_the_cycles_give_no_growth": {"left_on_each_nm2": {"O*": 24, "Mo*": 1.9}}}, "rev-vdW-DF2, if every adsorbate crowds every other": {"50 to 75 °C": "no growth of Mo, with solid MoO2 favoured", "100 to 450 °C": "no growth of Mo, with solid C favoured", "475 to 525 °C": "no growth of Mo, with solid MoO2 favoured", "550 to 600 °C": "self-limited growth, with solid MoC favoured", "625 °C": "no growth of Mo, with solid MoO2 favoured", "650 °C": "etching, with solid MoO2 favoured"}}, "one_simulated_cycle": {"about": "Cycle 5 of rev-vdW-DF2's simulation at 350 °C, on each nm². Only the largest amounts are given.", "doses": [{"dose": "Mo(C6H6)2", "gases_given_off_less_taken_up": {"H2(g)": 9.5, "CO2(g)": 5.7, "Mo(C6H6)2(g)": -1.6, "CO(g)": 1.6, "C6H6(g)": 0.064}, "left_after_its_purge": {"C2*": 5.8, "MoO2*": 3.0, "O*": 1.4, "MoO3*": 1.1, "Mo*": 0.72}}, {"dose": "O2", "gases_given_off_less_taken_up": {"O2(g)": -18, "CO2(g)": 12}, "left_after_its_purge": {"O*": 12, "MoO3*": 3.2, "MoO2*": 0.96, "Mo*": 0.72}}]}, "simulated_window_up_to_400_°C": {"rev-vdW-DF2": "300 to 400 °C", "r²SCAN+rVV10": "350 to 400 °C", "optB88-vdW": "350 to 400 °C", "RPBE": "none", "agreement": "The functionals disagree on whether there is one.", "rev-vdW-DF2, if every adsorbate crowds every other": "none", "what the precursor's own deposition leaves of each window if its carbon can also become graphite with no barrier": {"rev-vdW-DF2": "300 to 325 °C", "r²SCAN+rVV10": "350 to 400 °C", "optB88-vdW": "none"}, "caveat": "Within rev-vdW-DF2's window, a long dose of the precursor by itself favours solid C. It might go on decomposing on that solid, which the model can't show, so a real window may end far lower.", "solids_within_a_cycle": "At 350 °C rev-vdW-DF2 favours solid C after Mo(C6H6)2, by 0.58 eV an atom; and MoO2 after O2, by 1.55 eV an atom. The model keeps such atoms on top, for another dose to remove, so a real film may be less pure, or that solid.", "self-limited growth, without the window's other conditions": {"rev-vdW-DF2": "250 to 400 °C", "r²SCAN+rVV10": "300 to 400 °C", "optB88-vdW": "275 to 400 °C", "RPBE": "none"}}}